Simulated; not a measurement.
{"formula": "SrCa2Pd3Pt6", "space_group": "R-3m", "property": "relaxed structure and formation energy", "method": {"name": "r²SCAN", "program": "our DFT code", "known_error": "On alloys and other crystals with few anions or none in our tests, it missed measured formation enthalpies by 0.05 eV per atom and volumes by 1.5% on average. Its competing phases and elements may have used any of our builds. Put on one zero, their energies agreed within 0.13 meV per atom in nine of ten, but about one magnetic run in fifty ended in another state."}, "notes": ["A learned potential took the relaxation's first steps, and DFT finished it. No distortion of lower symmetry was looked for, except any that an order of spins or orbitals brings, so the crystal may be unstable against one.", "The values with spin–orbit coupling rest on a further run, with no atom moved. All the others leave it out. In our tests on six compounds, our DFT code and VASP differed by 0.01 eV per atom on average in the coupling's effect on the formation energy.", "The hull is built from a list of measured and predicted phases of these elements, in the same method. Most of those were relaxed by a learned potential and then loosely by DFT, which in a few left the potential's cell as it was.", "In our tests the cohesive energies of 22 transition metals missed by 0.4 eV per atom on average, and a compound carries its elements' errors in proportion.", "The states at the Fermi level are averaged over about 0.1 eV.", "A label such as Pd1 counts that element's sites, in the structure's order.", "The formation energy is relative to fcc Sr (ferromagnetic in r²SCAN, unlike the real metal; the moments lower that metal by about 8 meV per Sr atom), fcc Ca, fcc Pd (ferromagnetic in r²SCAN, unlike the real metal; the moments lower that metal by about 10 meV per Pd atom) and fcc Pt.", "Our list of phases has no other structure of this formula, so none was compared."], "structure": {"cell": {"a": 5.395, "c": 26.495}, "sites": [["Sr", "3a", 0, 0, 0], ["Ca", "6c", 0, 0, 0.141], ["Pd", "3b", 0, 0, 0.5], ["Pd", "6c", 0, 0, 0.3323], ["Pt", "18h", 0.1653, 0.8347, 0.2482]], "relaxed_in": "r²SCAN", "before_relaxation": {"source": "a calculated one from the Open Quantum Materials Database", "space_group": "R-3m", "cell": {"a": 5.432, "c": 26.805}, "sites": [["Sr", "3a", 0, 0, 0], ["Ca", "6c", 0, 0, 0.1409], ["Pd", "3b", 0, 0, 0.5], ["Pd", "6c", 0, 0, 0.3324], ["Pt", "18h", 0.1652, 0.8348, 0.2481]]}}, "values": {"formation_energy_eV_per_atom": -0.79, "energy_above_hull_meV_per_atom": 5, "cohesive_energy_eV_per_atom": 5.15, "band_gap_eV": 0.0, "states_at_fermi_level_per_eV_per_atom": 0.58, "unenhanced_sommerfeld_coefficient_mJ_per_K2_per_mol_of_atoms": 1.36, "density_g_per_cm3": 12.36, "volume_Å3_per_atom": 18.55, "magnetic_order": "none", "formation_energy_with_spin_orbit_eV_per_atom": -0.771, "band_gap_with_spin_orbit_eV": 0.0, "states_at_fermi_level_with_spin_orbit_per_eV_per_atom": 0.57, "dimensions_of_bonding": 3, "is_polar": false, "nearest_neighbours_Å": {"Pd–Pt": 2.67, "Ca–Pt": 3.08, "Sr–Pd": 3.11}, "neighbours": {"Sr": "6 Pd at 3.11 Å, 12 Pt at 3.52 Å and 2 Ca at 3.74 Å", "Ca": "9 Pt (6 at 3.08 and 3 at 3.23 Å), 3 Pd at 3.19 Å, 3 Ca at 3.40 Å and 1 Sr at 3.74 Å", "Pd1": "6 Pt at 2.67 Å and 6 Ca at 3.19 Å [icosahedron]", "Pd2": "6 Pt (3 at 2.71 and 3 at 2.77 Å), 3 Sr at 3.11 Å and 3 Pd at 3.12 Å", "Pt": "3 Pd (1 at 2.67, 1 at 2.71 and 1 at 2.77 Å), 4 Pt (2 at 2.67 and 2 at 2.72 Å), 3 Ca (2 at 3.08 and 1 at 3.23 Å) and 2 Sr at 3.52 Å [icosahedron]"}, "lowest_mixture_of_other_formulas": [{"formula": "SrCa2Pd2Pt7", "space_group": "R-3m", "share_of_atoms": 0.833, "formation_energy_eV_per_atom": -0.831, "structure_is_from": "OQMD"}, {"formula": "SrCa2Pd8Pt", "space_group": "R-3m", "share_of_atoms": 0.167, "formation_energy_eV_per_atom": -0.618, "structure_is_from": "OQMD"}], "energy_above_that_mixture_meV_per_atom": 5}, "notes_on_the_results": {"notes": ["The relaxed crystal is itself among the listed phases, one from OQMD.", "No lower state came from starting with parallel or opposed spins."]}, "run_times": {"relaxation_and_ground_state": ["The learned potential PET-MAD, first guess at the structure, which DFT may not use (12 atoms): 14 s on 4 vCPUs (AMD EPYC).", "Our DFT code, r²SCAN single point, 9 runs (12 atoms): from 12 s (200 k-points, light settings) to 38 s (196 k-points, spin-polarised, light settings) on 4 vCPUs (AMD EPYC), summing to 3.5 min.", "Our DFT code, r²SCAN single point, 3 runs (24 atoms, spin-polarised, light settings): from 19 s (98 k-points) to 31 s (100 k-points) on 16 vCPUs (AMD EPYC), summing to 77 s.", "Our DFT code, r²SCAN relaxation, 2 runs (12 atoms, 4 steps): 10 s (196 k-points) and 15 s (500 k-points) on 16 vCPUs (AMD EPYC).", "Our DFT code, r²SCAN single point with band energies (12 atoms, 242 k-points, bands at 98 k-points): 13 s on 16 vCPUs (AMD EPYC).", "Our DFT code, r²SCAN single point with density of states (12 atoms, 108 k-points, 864-point k-mesh for the density of states): 14 s on 16 vCPUs (AMD EPYC).", "Our DFT code, r²SCAN+SOC single point with density of states (12 atoms, 108 k-points, 864-point k-mesh for the density of states): 38 s on 16 vCPUs (AMD EPYC).", "Together these used 60 vCPU-minutes."]}}